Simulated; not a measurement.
{"formula": "MgRh2Ge", "space_group": "P4/mmm", "property": "electric field gradients and quadrupole couplings", "method": {"name": "r²SCAN", "program": "dft", "known_error": "In our tests on 74 crystals, 83 quadrupole couplings of various elements lay typically 10% from the measured ones, and within 25% four times in five, though small ones can be far off."}, "notes": ["The gradients are for atoms at rest. Vzz is the tensor's principal value of largest size. A coupling is the size of eQVzz/h, for the isotope's tabulated quadrupole moment Q (Stone, IAEA, INDC(NDS)-0833, 2021)."], "caution": "Some of these results are doubtful; see the notes after them.", "values": {"sites": {"Mg": {"Vzz_1e21_V_per_m2": -0.99, "asymmetry": 0.0, "Vzz_axis": "along c", "isotope": "25Mg", "quadrupole_coupling_size_MHz": 4.79, "highest_NQR_line_MHz": 1.44}, "Rh": {"Vzz_1e21_V_per_m2": 3.27, "asymmetry": 0.77}, "Ge": {"Vzz_1e21_V_per_m2": 3.51, "asymmetry": 0.0, "isotope": "73Ge", "quadrupole_coupling_size_MHz": 16.7, "highest_NQR_line_MHz": 2.78}}}, "structure": {"cell": {"a": 4.215, "c": 3.132}, "sites": [["Mg", "1a", 0, 0, 0], ["Rh", "2e", 0, 0.5, 0.5], ["Ge", "1c", 0.5, 0.5, 0]], "relaxed_in": "r²SCAN", "starting_structure": "a calculated one from the Open Quantum Materials Database"}, "ground_state": {"method": "r²SCAN", "program": "dft", "energy_above_hull_meV_per_atom": 21, "magnetic_order": "none"}, "notes_on_the_results": {"notes": ["At Rh and Ge, a coarser mesh of k-points may change the gradient by up to a quarter, or by 0.04 × 10²¹ V/m² where it is small.", "The remaining notes are on the crystal's structure and ground state.", "The crystal lies 21 meV per atom above another structure of this formula, one from the Materials Project in space group Fm-3m."]}, "run_times": {"this_property": ["r²SCAN single point with electric field gradients (4 atoms, 18,050 k-points): 16 s on 16 vCPUs (AMD EPYC).", "r²SCAN single point with electric field gradients (4 atoms, 7,056 k-points): 23 s on 4 vCPUs (AMD EPYC).", "Together these used 5.8 vCPU-minutes."]}}